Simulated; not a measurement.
{"formula": "SrPtO3", "space_group": "Pnma", "property": "band gap", "method": {"name": "HSE06, without phonons or spin–orbit coupling, but for the values that name the coupling", "program": "dft", "known_error": "We have no test on such crystals, and in our tests on nine compounds of Pd, Pt or Ir without moments, none an oxide, fluoride or chloride, HSE06 missed the measured gap by 0.3 eV on average, either way."}, "notes": ["The change that spin–orbit coupling makes to the gap is from HSE06 made self-consistent with it."], "values": {"band_gap_eV": 1.73, "gap_type": "direct", "valence_top_at": "Γ", "conduction_bottom_at": "Γ", "least_direct_gap_eV": 1.73, "band_gap_with_spin_orbit_eV": 1.58, "least_direct_gap_with_spin_orbit_eV": 1.58}, "structure": {"cell": {"a": 5.634, "b": 7.925, "c": 5.603}, "sites": [["Sr", "4c", 0.0495, 0.25, 0.4897], ["Pt", "4a", 0, 0, 0], ["O", "4c", 0.4879, 0.25, 0.586], ["O", "8d", 0.2034, 0.543, 0.702]], "relaxed_in": "r²SCAN", "starting_structure": "a calculated one from the Open Quantum Materials Database"}, "ground_state": {"method": "r²SCAN", "program": "dft", "energy_above_hull_meV_per_atom": 59, "band_gap_eV": 0.69, "band_gap_with_spin_orbit_eV": 0.61, "magnetic_order": "none"}, "notes_on_the_results": {"notes": ["The remaining notes are on the crystal's structure and ground state.", "The crystal lies 59 meV per atom above another structure of this formula, one built by analogy with a form of CaPtO₃, in space group Cmcm."]}, "run_times": {"this_property": ["HSE06 single point with band energies, 2 runs (20 atoms): 13 s (3×3×3 k-mesh, bands at 1 k-point) and 39 s (64 k-points, bands at 3 k-points) on 16 vCPUs (AMD EPYC).", "HSE06+SOC single point with band energies (20 atoms, 3×3×3 k-mesh, bands at 1 k-point): 56 s on 32 vCPUs (AMD EPYC).", "Together these used 44 vCPU-minutes."]}}